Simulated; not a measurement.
{"material": "amorphous SiO₂/largely crystalline HfO₂ with an oxide layer of 50% Lu and 50% V", "family": "dipole layers between amorphous silica and largely crystalline hafnia", "design": {"dopant": "V", "codopant": "Lu", "share": 50}, "added_cations_1e14_per_cm2": {"Lu": 3.63, "V": 3.63}, "method": "Learned potentials made this structure. NEP89 quenched the two films, and PET-MAD relaxed them, and then, with every mass set to 25 u, melted the middle of the stack at 5000 K, held it at 3200 K for 4.5 ps, cooled it to 1400 K in 9 ps and then to 100 K, and relaxed it. r²SCAN at 500 eV (PAW, Γ point, dipole correction) then relaxed it for up to 12 steps, towards 0.12 eV/Å. Atoms tagged 0 stayed where the potentials put them, and those tagged 2 moved as one body. The undoped stacks' and crystalline oxides' values were calculated beforehand in the DFT code, with the same PAW files. A threshold shift is the vacuum step of a blank, which is the same stack with a layer of HfO₂, less this stack's.", "check_against_measurements": "This method missed its check: for six elements, differences between mean shifts were 0.32 V off, where 0.25 was allowed and predicting no change gives 0.44. That supports a large change's direction, and not its size. The other quantities are unchecked. No measured shift was compared for Lu. No measured shift was compared for V.", "limits": "There is no silicon channel, gate metal or fixed charge, and the layer was put at the interface by hand. The potentials have no explicit long-range electrostatics. PET-MAD's energies favour large dipoles more than r²SCAN's do, so it probably exaggerates differences between layers. The slab's free faces can set its gap. The melt's height is fixed by an assumed volume for each oxide, which the added thickness mostly repeats.", "note": "This is one small glass. Its step scatters from glass to glass by 0.6 to 1.2 V, depending on the layer, so only the mean of many is a prediction. A state's shares are as the DFT code divides it among the atoms, and another division would give other shares.", "zero_of_the_shifts": "The blank only adds HfO₂ to HfO₂, which should shift nothing, yet its vacuum step lies 0.26 ± 0.05 V from that of the stack with no layer, for an unknown cause. So the zero of these shifts is unsure by about that much, and those from the blank were mostly more negative than the measured ones. This layer's mean shift is negative from the blank and positive from the stack with no layer, so the calculation doesn't show which way it moves a threshold.", "threshold_shift_of_all_cells_V": {"mean": -0.132, "standard_error": 0.076, "cells": 128, "mean_from_the_stack_with_no_layer": 0.132}, "r2SCAN": {"vacuum_step_hafnia_less_silica_eV": -1.398, "slab_gap_eV": 1.204, "highest_filled_state_shares": {"O": 0.88, "Si": 0.03, "Hf": 0.01, "V": 0.0, "Lu": 0.08}, "lowest_empty_state_shares": {"O": 0.22, "Si": 0.0, "Hf": 0.03, "V": 0.75, "Lu": 0.0}, "threshold_shift_V": 0.046, "largest_force_left_eV_per_angstrom": 0.105, "dopants": {"Lu": {"effective_coordination_number": 5.22, "oxygen_bond_angstrom": 2.195, "share_of_its_oxygens_on_Si": 0.39, "share_of_its_oxygens_on_Hf": 0.28}, "V": {"effective_coordination_number": 3.64, "oxygen_bond_angstrom": 1.734, "share_of_its_oxygens_on_Si": 0.07, "share_of_its_oxygens_on_Hf": 0.53}}, "Si_O_Si_bridges": 45, "oxygens_on_one_Si": 6, "O_O_bonds": 0}, "structure_from_the_learned_potentials": {"cell_angstrom": [10.5, 10.5, 29.0], "elements": "O O O O Si O O Si O Si O Si O O O O O Si Si O O Si Si Si O Si O O O Si O O O Si Si O O O Si O Si O O Si O Si O O Si O O O O O Si O O O O O O Si O Si Si O O O Si O O Si O O Hf O O O O O Hf O Hf Hf O O O Hf Hf O Hf Hf O O Hf Hf O O O O O O O O O Hf O O Hf Hf O O O O O O O Hf O O O Hf Hf Hf O Hf Hf O O O Hf O O O Hf O O O Hf O Hf O Hf O O O V V O O O O O Lu Lu O O O Lu V O O O O Lu O V O", "tags": "111010101100111010101010011111110101000001110000000000011001110011110001112212122212112122222111111122121221212212112121112111222212211221112122111111111111111111111111", "positions_angstrom": [[2.602, 5.754, 11.407], [7.663, 8.192, 9.65], [1.745, 2.14, 12.71], [5.884, 2.443, 5.432], [0.829, 1.503, 11.546], [0.564, 1.267, 5.347], [3.699, 4.022, 13.645], [8.22, 1.629, 8.232], [8.836, 5.962, 9.227], [3.914, 5.467, 10.446], [4.979, 0.571, 7.197], [3.121, 4.092, 7.614], [5.523, 0.829, 9.819], [0.427, 9.207, 9.687], [1.045, 7.836, 11.919], [8.508, 2.124, 5.192], [0.6, 10.465, 11.979], [9.2, 8.319, 5.809], [1.503, 8.279, 8.908], [8.0, 7.351, 5.203], [6.23, 3.557, 13.578], [5.835, 0.018, 8.45], [7.736, 8.112, 11.293], [1.862, 1.843, 8.709], [3.276, 1.653, 5.563], [4.351, 7.929, 8.929], [8.558, 1.892, 9.756], [3.368, 4.846, 9.047], [10.398, 5.45, 11.31], [1.176, 6.387, 11.039], [8.176, 4.045, 11.056], [1.192, 6.786, 9.476], [7.012, 6.582, 7.48], [8.831, 5.478, 10.786], [3.934, 6.487, 6.102], [2.995, 8.71, 9.336], [9.583, 1.3, 7.429], [5.411, 6.386, 5.407], [4.66, 1.943, 6.382], [0.157, 7.94, 5.16], [6.974, 6.236, 5.879], [10.027, 2.465, 11.927], [3.246, 1.982, 9.566], [8.463, 2.466, 11.257], [1.915, 0.639, 7.617], [9.534, 1.0, 5.825], [1.792, 3.168, 7.746], [2.84, 7.321, 5.242], [8.152, 7.243, 8.44], [7.395, 0.229, 8.044], [2.162, 9.77, 5.356], [4.149, 7.168, 7.543], [7.429, 4.682, 5.56], [3.195, 5.057, 6.327], [1.643, 8.293, 5.739], [4.624, 2.169, 11.977], [4.686, 6.85, 10.08], [9.048, 9.944, 5.558], [7.467, 2.858, 7.474], [7.997, 6.543, 11.655], [4.934, 4.618, 11.343], [4.946, 3.655, 12.67], [4.41, 3.12, 7.471], [1.981, 0.748, 5.972], [4.192, 1.239, 10.664], [0.825, 1.653, 9.928], [5.506, 8.981, 8.659], [3.392, 0.106, 11.436], [7.337, 3.072, 5.866], [9.196, 7.953, 7.412], [1.437, 8.235, 7.336], [0.131, 9.116, 11.276], [7.533, 8.974, 15.867], [9.202, 3.276, 14.238], [2.079, 0.555, 23.412], [0.326, 6.954, 23.836], [2.796, 6.734, 15.428], [2.082, 9.802, 21.828], [3.516, 10.241, 19.476], [5.58, 9.809, 21.825], [9.078, 0.556, 23.41], [5.579, 7.282, 22.025], [1.725, 0.846, 16.295], [5.579, 0.559, 23.409], [6.794, 7.495, 19.506], [5.614, 0.483, 14.609], [5.579, 2.032, 22.019], [7.28, 3.245, 18.185], [7.33, 8.396, 22.308], [7.33, 4.513, 23.782], [5.578, 5.808, 23.413], [0.33, 3.141, 22.31], [3.83, 4.512, 23.785], [0.356, 2.698, 20.173], [5.354, 6.196, 19.955], [0.058, 3.864, 18.377], [3.899, 7.756, 20.214], [2.186, 1.805, 18.136], [0.461, 0.181, 19.663], [4.228, 4.723, 16.473], [0.329, 4.511, 23.782], [9.08, 7.277, 22.016], [3.497, 2.8, 20.207], [7.332, 6.956, 23.835], [9.2, 8.024, 17.472], [7.33, 3.146, 22.308], [2.079, 7.274, 22.022], [8.513, 9.962, 19.028], [3.828, 8.394, 22.312], [7.341, 8.688, 18.018], [7.329, 9.763, 23.783], [0.328, 9.761, 23.779], [5.924, 4.69, 18.794], [2.079, 2.024, 22.021], [3.507, 5.42, 19.358], [7.613, 1.569, 12.207], [3.827, 6.954, 23.84], [5.261, 0.992, 16.614], [9.08, 2.027, 22.021], [5.506, 6.903, 15.165], [8.767, 4.536, 17.892], [1.998, 6.736, 19.893], [3.828, 3.145, 22.31], [9.169, 1.259, 19.894], [0.676, 5.428, 19.359], [2.162, 1.208, 20.026], [2.078, 5.805, 23.414], [5.578, 4.56, 21.827], [3.828, 1.704, 23.836], [3.83, 9.763, 23.785], [2.648, 3.915, 15.289], [7.328, 1.706, 23.834], [9.076, 9.805, 21.825], [1.82, 4.112, 17.234], [3.647, 3.647, 18.384], [9.08, 4.554, 21.824], [0.329, 1.702, 23.84], [0.392, 8.002, 20.259], [10.477, 9.006, 18.598], [2.064, 8.214, 18.332], [9.079, 5.807, 23.408], [4.588, 7.414, 17.671], [0.33, 8.391, 22.307], [2.081, 4.553, 21.829], [0.185, 10.116, 16.823], [5.105, 2.348, 18.044], [9.32, 9.404, 15.621], [0.269, 3.129, 13.766], [9.05, 0.278, 14.752], [3.313, 10.03, 16.898], [5.646, 9.841, 17.774], [9.307, 2.107, 18.16], [3.499, 1.993, 15.681], [3.594, 0.605, 13.482], [1.966, 8.294, 14.097], [1.888, 10.343, 14.606], [3.907, 8.954, 13.735], [6.588, 8.693, 12.198], [7.395, 1.966, 14.259], [3.696, 9.071, 18.283], [7.538, 2.53, 20.061], [9.114, 8.9, 11.644], [6.99, 2.028, 16.473], [0.993, 2.453, 15.256], [5.961, 8.817, 14.144], [10.238, 8.389, 14.681], [4.298, 6.472, 16.202], [1.031, 4.6, 14.004]]}, "structure_after_r2SCAN": {"cell_angstrom": [10.5, 10.5, 29.0], "elements": "O O O O Si O O Si O Si O Si O O O O O Si Si O O Si Si Si O Si O O O Si O O O Si Si O O O Si O Si O O Si O Si O O Si O O O O O Si O O O O O O Si O Si Si O O O Si O O Si O O Hf O O O O O Hf O Hf Hf O O O Hf Hf O Hf Hf O O Hf Hf O O O O O O O O O Hf O O Hf Hf O O O O O O O Hf O O O Hf Hf Hf O Hf Hf O O O Hf O O O Hf O O O Hf O Hf O Hf O O O V V O O O O O Lu Lu O O O Lu V O O O O Lu O V O", "tags": "111010101100111010101010011111110101000001110000000000011001110011110001112212122212112122222111111122121221212212112121112111222212211221112122111111111111111111111111", "positions_angstrom": [[2.555, 5.797, 11.374], [7.625, 8.186, 9.629], [1.626, 2.151, 12.691], [5.884, 2.443, 5.432], [0.74, 1.515, 11.512], [0.564, 1.267, 5.347], [3.539, 4.097, 13.557], [8.22, 1.629, 8.232], [8.821, 5.96, 9.225], [3.879, 5.487, 10.433], [4.979, 0.571, 7.197], [3.121, 4.092, 7.614], [5.522, 0.859, 9.806], [0.356, 9.194, 9.63], [0.89, 7.816, 11.853], [8.508, 2.124, 5.192], [0.56, 10.461, 11.908], [9.2, 8.319, 5.809], [1.461, 8.261, 8.9], [8.0, 7.351, 5.203], [6.068, 3.554, 13.6], [5.835, 0.018, 8.45], [7.679, 8.124, 11.268], [1.862, 1.843, 8.709], [3.276, 1.653, 5.563], [4.322, 7.927, 8.934], [8.547, 1.912, 9.744], [3.34, 4.861, 9.039], [10.371, 5.381, 11.274], [1.109, 6.366, 10.99], [8.092, 4.067, 11.051], [1.113, 6.765, 9.432], [7.012, 6.582, 7.48], [8.8, 5.476, 10.777], [3.934, 6.487, 6.102], [2.946, 8.662, 9.365], [9.583, 1.3, 7.429], [5.411, 6.386, 5.407], [4.66, 1.943, 6.382], [0.157, 7.94, 5.16], [6.974, 6.236, 5.879], [9.892, 2.412, 11.905], [3.236, 2.002, 9.554], [8.338, 2.481, 11.224], [1.915, 0.639, 7.617], [9.534, 1.0, 5.825], [1.792, 3.168, 7.746], [2.84, 7.321, 5.242], [8.152, 7.243, 8.44], [7.395, 0.229, 8.044], [2.162, 9.77, 5.356], [4.149, 7.168, 7.543], [7.429, 4.682, 5.56], [3.195, 5.057, 6.327], [1.643, 8.293, 5.739], [4.502, 2.182, 11.969], [4.683, 6.852, 10.08], [9.048, 9.944, 5.558], [7.467, 2.858, 7.474], [8.032, 6.58, 11.659], [4.884, 4.619, 11.321], [4.815, 3.67, 12.652], [4.41, 3.12, 7.471], [1.981, 0.748, 5.972], [4.177, 1.244, 10.638], [0.793, 1.698, 9.908], [5.463, 8.998, 8.681], [3.368, 0.082, 11.35], [7.337, 3.072, 5.866], [9.196, 7.953, 7.412], [1.437, 8.235, 7.336], [0.029, 9.132, 11.209], [7.208, 8.902, 15.726], [8.946, 3.275, 14.134], [1.699, 0.645, 23.212], [-0.053, 7.044, 23.636], [2.536, 6.725, 15.354], [1.703, 9.892, 21.628], [3.147, 10.306, 19.324], [5.2, 9.899, 21.624], [8.698, 0.646, 23.21], [5.2, 7.372, 21.825], [1.446, 0.798, 16.144], [5.199, 0.649, 23.208], [6.502, 7.584, 19.43], [5.374, 0.439, 14.52], [5.199, 2.122, 21.818], [6.956, 3.321, 17.993], [6.951, 8.486, 22.108], [6.95, 4.603, 23.581], [5.199, 5.898, 23.213], [-0.049, 3.231, 22.11], [3.451, 4.603, 23.584], [-0.001, 2.762, 19.972], [5.023, 6.275, 19.756], [-0.266, 3.892, 18.142], [3.538, 7.867, 19.993], [1.854, 1.825, 17.956], [0.091, 0.232, 19.518], [3.976, 4.706, 16.336], [-0.05, 4.601, 23.581], [8.7, 7.367, 21.815], [3.141, 2.853, 20.032], [6.953, 7.046, 23.635], [8.876, 8.084, 17.3], [6.95, 3.236, 22.107], [1.7, 7.364, 21.822], [8.168, 10.02, 18.839], [3.448, 8.484, 22.112], [6.996, 8.719, 17.876], [6.95, 9.854, 23.583], [-0.052, 9.851, 23.578], [5.628, 4.788, 18.619], [1.7, 2.114, 21.82], [3.177, 5.476, 19.216], [7.432, 1.589, 12.118], [3.448, 7.044, 23.64], [4.958, 1.012, 16.498], [8.701, 2.117, 21.82], [5.237, 6.845, 15.026], [8.458, 4.588, 17.656], [1.628, 6.747, 19.726], [3.449, 3.235, 22.11], [8.799, 1.32, 19.713], [0.336, 5.451, 19.138], [1.775, 1.281, 19.85], [1.699, 5.895, 23.213], [5.199, 4.65, 21.626], [3.449, 1.794, 23.636], [3.451, 9.853, 23.585], [2.417, 3.878, 15.132], [6.948, 1.796, 23.633], [8.697, 9.895, 21.625], [1.55, 4.147, 17.053], [3.316, 3.7, 18.233], [8.7, 4.644, 21.624], [-0.05, 1.793, 23.639], [0.02, 8.014, 20.076], [10.132, 9.065, 18.454], [1.723, 8.225, 18.17], [8.699, 5.897, 23.207], [4.344, 7.414, 17.556], [-0.05, 8.481, 22.107], [1.702, 4.643, 21.629], [-0.088, 10.081, 16.665], [4.785, 2.417, 17.878], [9.027, 9.303, 15.519], [0.015, 3.125, 13.691], [8.752, 0.204, 14.671], [3.009, 9.993, 16.785], [5.337, 9.89, 17.687], [8.958, 2.148, 17.98], [3.228, 1.952, 15.506], [3.38, 0.572, 13.399], [1.725, 8.256, 14.017], [1.628, 10.308, 14.473], [3.655, 8.91, 13.646], [6.47, 8.648, 12.127], [7.171, 1.879, 14.188], [3.36, 9.068, 18.213], [7.176, 2.606, 19.869], [9.007, 9.006, 11.602], [6.694, 2.018, 16.359], [0.695, 2.422, 15.165], [5.713, 8.767, 14.032], [9.952, 8.309, 14.571], [4.048, 6.448, 16.091], [0.804, 4.588, 13.912]]}, "run_times": ["melt and quench of 2 cells with the learned potential PET-MAD, 64 runs (168 atoms): 2,407 to 5,410 s each on 4 vCPUs (AMD EPYC, Intel Xeon).", "r²SCAN relaxation, 128 runs (168 atoms): 108 to 1,601 s each on 16 vCPUs (AMD EPYC, Intel Xeon).", "HSE06 single point, 4 runs (168 atoms): 664 to 1,218 s each on 16 vCPUs (AMD EPYC, Intel Xeon)."]}